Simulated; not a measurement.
{"formula": "Pb3SnTe4", "space_group": "Pm-3m", "property": "electronic permittivity and Born charges", "method": {"name": "HSE06 perturbation theory, with the ions held, on the structure from r²SCAN+rVV10", "program": "dft", "known_error": "In our tests of HSE06 on 19 crystals without moments, the electronic permittivity was typically 2% from the measured one, and at worst 35% too low."}, "notes": ["The indices and the reflectance, at normal incidence, hold well below the gap and above the vibrations, and the polarisability is by Clausius and Mossotti's relation.", "Tensors have x along a and y in the plane of a and b, and a Born tensor is that of the atom at its site's listed position, with a row for each direction of the field. An element's sites are numbered in the structure's order.", "The remaining notes are on the crystal's structure and ground state.", "Without spin–orbit coupling, the gap in r²SCAN+rVV10 of a compound of Pb, Bi or Po can be far wider than the real one, as it is in PbTe and Bi₂Te₃.", "With spin–orbit coupling a gap in r²SCAN+rVV10 is usually too narrow, so it needn't be nearer the real one than the gap without."], "caution": "Some of these results are doubtful; see the notes after them.", "structure": {"cell": {"a": 6.454}, "sites": [["Pb", "3c", 0, 0.5, 0.5], ["Sn", "1a", 0, 0, 0], ["Te", "1b", 0.5, 0.5, 0.5], ["Te", "3d", 0.5, 0, 0]], "relaxed_in": "r²SCAN+rVV10", "starting_structure": "an ordered model of a disordered alloy, made by putting other elements into a structure from the Materials Project or the Crystallography Open Database and relaxing it with the learned potential PET-OMat"}, "values": {"electronic_permittivity": 26.6, "refractive_index": 5.15, "principal_refractive_indices": [5.154, 5.154, 5.154], "birefringence": 0.0, "reflectance_below_the_gap": 0.456, "electronic_polarisability_Å3_per_formula_unit": 57.4, "electronic_permittivity_tensor": [[26.6, 0, 0], [0, 26.6, 0], [0, 0, 26.6]], "born_charges_e": [{"site": "Pb", "mean": 5.78, "tensor": [[5.76, 0, 0], [0, 5.8, 0], [0, 0, 5.8]]}, {"site": "Sn", "mean": 6.91}, {"site": "Te1", "mean": -5.77}, {"site": "Te2", "mean": -6.16, "tensor": [[-6.91, 0, 0], [0, -5.79, 0], [0, 0, -5.79]]}]}, "measured": ["Measured on Sn0.25Pb0.75Te (alloy, Fm-3m): electronic permittivity 38 (film, 300 K, infrared reflectivity)."], "ground_state": {"method": "r²SCAN+rVV10", "program": "dft", "energy_above_hull_meV_per_atom": 5, "magnetic_order": "none"}, "notes_on_the_results": {"notes": ["Where the gap without exact exchange is narrow or closed, as it is here, HSE06's electronic permittivity can be far off. In our test on PbS, as HSE06 relaxed it, it was 24% too low.", "Spin–orbit coupling closes the gap in r²SCAN+rVV10, so these values, which leave it out, may be far off.", "The structure's stability wasn't tested in HSE06. In r²SCAN+rVV10 a vibration at Γ is imaginary, at 46i cm⁻¹."]}, "run_times": {"this_property": ["HSE06 single point (8 atoms, 32 k-points): 10 s on 16 vCPUs (AMD EPYC).", "HSE06 DFPT permittivity and Born charges with their ground state (8 atoms, 32 k-points, 800-point non-uniform k-mesh for the field's response in a reduced basis, 3×3×3 k-mesh for the exact exchange in that response): 9.6 min on 32 vCPUs (AMD EPYC).", "Together these used 5.2 vCPU-hours."]}}